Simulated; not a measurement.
{"formula": "CaPdSn3", "space_group": "I4mm", "property": "optical response and colour of a metal", "method": {"name": "r²SCAN", "program": "dft", "known_error": "In our tests on 21 metals, its reflectance near 633 nm missed the measured one by 4 percentage points in the median, but by 19 to 28 in copper, TiN and AuAl₂, and in an earlier test by 38 in VN."}, "notes": ["The spectrum is that of independent particles, without local fields or spin–orbit coupling. The free electrons' damping isn't calculated, but taken as 0.1 eV. The transitions between bands are smeared by 0.1 eV, and their lifetimes, which would smooth peaks and dips, are left out.", "A reflectance is a flat surface's at normal incidence, and the colour is that of its mirror reflection in daylight. They and ε are means over polarisations. The film is free-standing and has that mean ε, and the sunlight is AM1.5G. The sphere is far smaller than the wavelength, and a value for a range is a mean over photon energy.", "The lowest plasmon is taken as the first energy at which ε₁ rises through zero with an ε₂ under 2, or under 5 if that zero is sharp. The strongest peak of energy loss can lie far higher. Over 8 eV ε₁ often grazes zero, so the plasmon can be many eV wide, and another zero could have counted. Its energy hasn't been tested against measurement.", "The remaining notes are on the crystal's structure and ground state.", "r²SCAN puts grey tin, the reference for Sn, about 0.1 eV per atom too far below white tin, the metal (against the real difference in Mehl et al., arXiv:2010.07168). So a metal's formation energy can be about 0.1 eV too high for each Sn atom, as our fit to measured intermetallics also finds, with a wide scatter. That changes its energy above the hull only where elemental Sn is a competing phase."], "structure": {"cell": {"a": 4.703, "c": 11.547}, "sites": [["Ca", "2a", 0, 0, 0], ["Pd", "2a", 0, 0, 0.3684], ["Sn", "2a", 0, 0, 0.5914], ["Sn", "4b", 0, 0.5, 0.2574]], "relaxed_in": "r²SCAN", "starting_structure": "a guess, made by putting other elements into another crystal's structure, and relaxing or resizing it with learned potentials"}, "values": {"unscreened_plasma_energy_of_free_electrons_eV": 4.12, "least_unscreened_plasma_energy_over_polarisations_eV": 3.62, "polarisation_of_plasmon_and_onset": "across c", "lowest_plasmon_eV": 12.71, "interband_onset_eV": null, "reflectance_percent": {"450 nm": 63, "550 nm": 60, "633 nm": 58, "650 nm": 58}, "permittivity_at_633_nm": {"ε1": 0.38, "ε2": 27}, "interband_ε2": {"0.5 eV": 85, "0.75 eV": 53, "1 eV": 25, "1.25 eV": 19, "1.5 eV": 22, "2 eV": 26, "3 eV": 14, "5 eV": 6.0}, "colour_CIELAB": {"L*": 82, "a*": 0, "b*": -2, "C*": 2}, "sunlight_absorbed_by_an_opaque_piece_percent": 38, "daylight_through_a_10_nm_film_percent": 17, "width_of_hyperbolic_range_eV": 0.0, "absorption_of_a_small_sphere_in_water_um2_per_um3": {"400 to 700 nm": 12, "700 to 1350 nm": 5.0}, "mean_interband_ε2_from_800_to_2500_nm": 38}, "ground_state": {"method": "r²SCAN", "program": "dft", "energy_above_hull_meV_per_atom": 62, "magnetic_order": "none"}, "notes_on_the_results": {"notes": ["The free electrons' plasma energy is 4.12 eV (4.4 across c and 3.6 along c). The plasmon is given for light polarised across c, where the crystal conducts best. That polarisation's ε₁ first rises through zero at 1.64 eV, but with an ε₂ of 19 that is too damped to count as a plasmon. The lowest zero that is sharp, or has little loss, is the plasmon at 12.71 eV.", "Up to 8 eV, the mean ε₂ of the transitions between bands has a local peak of 27 at 1.9 eV. For light polarised across c, the ε₂ of the transitions between bands is already over 1 at 0.3 eV, the lowest energy that is looked at, so no onset is given. A clear window, in which it stays under 1 just above the plasmon, is looked for only where the plasmon lies under 5 eV.", "At 633 nm, by axis, ε is −1.7 + 24i across c and 4.6 + 32i along c.", "The absorption of a small sphere of it in water has no strong, clear peak between 0.5 and 5 eV, but rises to 87 μm² per μm³ by 5 eV. The sphere's plasmon needs ε₁ near −3.5 and a small ε₂.", "From 0.90 eV to 1.64 eV, ε₁ is negative for one polarisation and positive for another, and that is the widest of several such stretches. But to count as hyperbolic it has to be larger in size than ε₂ in both, and no such range is 0.05 eV wide. Within that stretch it comes nearest at 1.05 eV, where ε is −30 + 31i across c and 11 + 9.9i along c."]}, "run_times": {"this_property": ["r²SCAN single point with independent-particle optics (5 atoms, 512 k-points, 82 bands, k·p interpolation between the k-points): 59 s on 4 vCPUs (AMD EPYC)."]}}